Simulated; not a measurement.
{"property": "capture of carriers at a defect's level", "host": "hafnon, HfSiO₄", "formula": "HfSiO4", "space_group": "I4_1/amd", "defect": "Si on a site of Hf", "symbol": "Si_Hf", "level": "(+1/0)", "series": ["Capture at the levels of Si_Hf in hafnon, HfSiO₄", "Capture at the (+1/0) level of Si_Hf in hafnon, HfSiO₄, alone and with a neighbouring defect", "Capture at the (+1/0) level of defects on a site of Hf in hafnon, HfSiO₄", "Capture at the (+1/0) level of Si on a cation's site, in several hosts"], "method": "Every value is calculated by DFT, and not measured, in our plane-wave PAW DFT code. Each is under its method's name: the screened hybrid HSE06; DD-r²SCAN, which is r²SCAN with a share of 1/ε∞ = 0.269 of unscreened exact exchange; the middle-range hybrid HISS; or plain r²SCAN, whose gap is too narrow. The cell has 180 sites, on r²SCAN's lattice, with one mean-value k-point and smooth cutoffs centred on 510 eV (HSE06 and HISS) and 540 eV (DD-r²SCAN and r²SCAN). Each charge's start came from a search of many sites, shapes and spins in r²SCAN and HSE06, on an earlier build. HSE06 relaxed those starts. To find two states that a downhill path joins, one charge's structure is then given the other charge and relaxed. Each method relaxed both states at those spins, and followed each along the line through the minima, with closed shells kept unpolarised. Lower electronic states were searched for at both minima's structures, and not at the other points. The points take a looser SCF tolerance than the default, which moved a test's energy by under 0.2 meV. Where the carrier leaves its orbital on the defect, the difference of the two curves is extended as a straight line. Levels have Kumagai and Oba's correction (Phys. Rev. B 89, 195205), and count from that method's own band edges. The ions beyond the cell are added, as a second vibration that a point charge displaces, to the relaxation energies, Huang–Rhys factors, light, barriers and cross-sections. Cross-sections follow Alkauskas, Yan and Van de Walle (Phys. Rev. B 90, 075202), on each method's anharmonic curves. All take HSE06's electron–phonon coupling with the bands within 26 meV of the edge, uncorrected for the cell's charge, and a point charge's Sommerfeld factor at HSE06's harmonic mean mass. That analysis is by our own code. There is no spin–orbit coupling, dispersion term, vibrational entropy or narrowing of the gap by vibrations.", "lab_check": {"result": "This kind missed most of the marks that were set before it was compared with measurements. Only its levels passed. The figures are HSE06's, mostly for Si, Ge and GaN, and no gate oxide or silicon nitride was checked.", "levels": "Passed in HSE06 and DD-r²SCAN, and missed in the other two. 55 of 57 were found, and missed by 0.13 eV on average (10% of the gap), and by up to 0.67. DD-r²SCAN's missed by 0.13, HISS's by 0.18 and r²SCAN's by 0.28. Differences within a host missed by 0.14 eV, which is 90% of their mean size, though those over 0.2 eV had the right sign in 93% of pairs. The only three in oxides (Ga₂O₃ and ZnO) were all about 0.4 eV too shallow (34 to 71% of their depth). HSE06's gaps of GaN and AlN are 8% too narrow, and the other hybrids' 5 to 16% too wide. Oxides' gaps may be further off.", "relaxation_energies": "Missed. 20 were too large by 0.17 eV on average (53% of the measured mean), as an offset and not a factor, and the other hybrids' were larger still. In GaN about 0.07 eV of that comes from how the measured ones are defined. Changes within a host were good to 28%, and those over 0.1 eV had the right sign in 96% of pairs. Ten phonon energies were 37% too low, largely as they leave out the ions beyond the cell.", "light": "Missed. All 16 energies were too low, by 0.45 eV on average (17%; DD-r²SCAN's missed by 12% and HISS's by 11%) and by up to 1.3 in ZnO, though changes over 0.2 eV within a host all had the right sign. Ten widths in GaN were within 11% on average, but their order was unreliable.", "cross_sections": "Missed badly. 30 of 44 got a value. The 16 that release under three times their relaxation energy were off by a median factor of 10, and by up to 10⁵. The other 14 were off by a median factor of about 6,000, and by up to 10¹⁰ or more, nearly all too low, as were all 7 at attractive centres.", "barriers": "Missed. The cross-sections' own had a value for only 11, which missed by 0.02 eV on average, or as much as their size. Of the 16 classical barriers on the curves, 8 were under 0.1 eV, and the rest were 0.12 to 2.3 eV. So a high barrier or a small cross-section here doesn't show that the real capture is slow."}, "known_error": "A random sample, of 69 levels of 25 defects, was repeated in HSE06 in a cell about twice as large, at one k-point. In gaps over 2 eV the levels moved by 0.3% of the gap on average, the relaxation energies by 1.5% of their mean and the barriers by 5% of theirs. In narrower gaps those were 1.3%, 7% and 27%, the last mostly in a few cases. Cross-sections typically moved under twofold, but at worst by over 10⁵ (in Ge). By the later, fuller set of those repeats, about one in nine distances between the minima, and one in seven Huang–Rhys factors, moved by 10% or more. Searching 26 crossings in all coordinates changed their barriers by about 20% of their mean, and lowered 5 by over 0.1 eV. In a small cell, VASP's HSE06 repeated 172 sums of the two relaxation energies to 0.3% of their mean in the wider gaps, and to 0.5% in the narrower. In one more it ended in another electronic state, and was 55% higher. A barrier that rests on an extended curve is rough. Searching 61 defects again, with three times the random moves, found a lower state at 7 of their 183 stable charges (4%).", "definitions": "Q is the mass-weighted distance along the straight line from the higher charge's minimum (x = 0) to the lower's (x = 1). A charge's relaxation energy is its energy at the other's structure above its own minimum. Its phonon energy is from the cell's curvature along Q about that minimum, and its Huang–Rhys factor counts the phonons in its relaxation. A barrier on the curves is the least classical energy at which the two states meet, with the carrier at its band's edge. Tunnelling or a crossing off the line can make a real activation energy far lower, and a repulsive centre's field adds to it. Marcus's is (released − λ)²/4λ, for the mean relaxation energy λ, where the two are within twofold. A capture is inverted if it releases more than the final charge's relaxation energy. Light's energies are vertical ones, between the level and that band's edge. They're given where they lie in the gap and both charges keep the carrier on the defect, and don't show that it glows. A width is at half height, for a Gaussian. It takes one vibration along the line for all those in the cell, and so is narrower than they would give wherever soft and stiff ones both take part. A cross-section is for direct capture by many phonons alone, into one final structure, and is the coefficient over √(3kT/m), with the density-of-states mass. It leaves out capture through excited or hydrogen-like states, other vibrations, Auger capture and light, so a real one can be far larger. The carrier is taken to be in its band, though many oxides trap holes by themselves. A host's atom between the sites, with an empty site beside it, has sometimes just swung aside by about 1 Å, with its bonds whole. A small v is a vacancy.", "notes_with_values_in_HSE06_unless_they_name_another_method": ["Some of these results are doubtful; see the notes after them."], "band_gap_eV": {"HSE06": 7.24, "DD-r²SCAN": 8.59, "HISS": 8.21, "r²SCAN": 5.99}, "level_above_valence_band_eV": {"HSE06": 0.63, "DD-r²SCAN": 1.39, "HISS": 1.17, "r²SCAN": 0.08}, "distance_between_the_minima_u½Å": {"HSE06": 2.5, "DD-r²SCAN": 2.77, "HISS": 2.79, "r²SCAN": 1.71}, "longest_move_of_an_atom_Å": {"HSE06": 0.13, "DD-r²SCAN": 0.15, "HISS": 0.16, "r²SCAN": 0.07}, "part_of_each_relaxation_energy_from_ions_beyond_the_cell_eV": 0.31, "states": [{"charge": 1, "net_spin_μB": 1, "structure_in_HSE06": "One Si lies 0.65 Å from an 8-fold site of Hf, with 5 O at 1.73 to 1.86 Å and 1 Si at 2.54 Å.", "relaxation_is_a_rough_one_from_an_extended_curve_in": "r²SCAN", "relaxation_energy_eV": {"HSE06": 0.83, "DD-r²SCAN": 1.11, "HISS": 1.21, "r²SCAN": 0.56}, "phonon_energy_meV": {"HSE06": 30, "DD-r²SCAN": 32, "HISS": 33, "r²SCAN": 27}, "Huang_Rhys_factor": {"HSE06": 21.0, "DD-r²SCAN": 28.0, "HISS": 31.0, "r²SCAN": 13.0}}, {"charge": 0, "net_spin_μB": 0, "structure_in_HSE06": "One Si lies 0.63 Å from an 8-fold site of Hf, with 5 O at 1.75 to 1.88 Å and 1 Si at 2.55 Å.", "relaxation_energy_eV": {"HSE06": 1.26, "DD-r²SCAN": 1.47, "HISS": 1.53, "r²SCAN": 0.68}, "phonon_energy_meV": {"HSE06": 37, "DD-r²SCAN": 38, "HISS": 38, "r²SCAN": 33}, "Huang_Rhys_factor": {"HSE06": 29.0, "DD-r²SCAN": 34.0, "HISS": 35.0, "r²SCAN": 14.0}}], "electron_capture": {"reaction": "Si_Hf(+1) + e⁻ → Si_Hf(0)", "centre": "attractive", "energy_released_eV": {"HSE06": 6.62, "DD-r²SCAN": 7.19, "HISS": 7.04, "r²SCAN": 5.92}, "barrier_on_the_curves_eV": {"HSE06": "over 2.5", "DD-r²SCAN": "over 2.5", "HISS": "over 2.5", "r²SCAN": "over 2.5"}, "Marcus's_barrier_eV": {"HSE06": "over 2.5", "DD-r²SCAN": "over 2.5", "HISS": "over 2.5", "r²SCAN": "over 2.5"}, "emitted_light_eV": {"HSE06": 5.36, "DD-r²SCAN": 5.72, "HISS": 5.51, "r²SCAN": 5.24}, "its_width_at_0_K_eV": {"HSE06": 0.61, "DD-r²SCAN": 0.63, "HISS": 0.64, "r²SCAN": 0.49}, "absorbed_light_that_frees_the_carrier_eV": {"DD-r²SCAN": 8.3}, "doubts_on_the_cross_section": "In HSE06 the capture releases over three times its relaxation energy, where one vibration gives far too little, and other routes usually take over. An attractive centre often captures much faster through its hydrogen-like states.", "direct_multiphonon_cross_section_at_300_K_cm²": {"HSE06": "under 1e-24", "DD-r²SCAN": "under 1e-24", "HISS": "under 1e-24"}, "in_HSE06": {"coupling_eV_per_u½Å": 0.0064, "coupling_taken_at": "Si_Hf(0)", "Sommerfeld_factor_at_300_K": 23.0}}, "hole_capture": {"reaction": "Si_Hf(0) + h⁺ → Si_Hf(+1)", "centre": "neutral", "energy_released_eV": {"HSE06": 0.63, "DD-r²SCAN": 1.39, "HISS": 1.17, "r²SCAN": 0.08}, "barrier_rests_on_an_extended_curve_in": "r²SCAN", "barrier_on_the_curves_eV": {"HSE06": 0.02, "DD-r²SCAN": 0.04, "HISS": 0.0}, "Marcus's_barrier_eV": {"HSE06": 0.04, "DD-r²SCAN": 0.0, "HISS": 0.01, "r²SCAN": 0.12}, "emitted_light_eV": {"DD-r²SCAN": 0.29}, "absorbed_light_that_frees_the_carrier_eV": {"HSE06": 1.88, "DD-r²SCAN": 2.86, "HISS": 2.7, "r²SCAN": 0.75}, "direct_multiphonon_cross_section_at_300_K_cm²": {"HSE06": 1.9e-15, "DD-r²SCAN": 1.4e-15, "HISS": 3.6e-15}, "its_range_among_the_hybrids_in_decades": 0.4, "in_HSE06": {"coupling_eV_per_u½Å": 0.0091, "coupling_taken_at": "Si_Hf(+1)", "Sommerfeld_factor_at_300_K": 1.0, "coefficient_at_300_K_cm³_per_s": 1.2e-08, "cross_section_cm²": {"150 K": 2.8e-15, "450 K": 1.4e-15}, "its_activation_energy_near_300_K_eV": -0.02}}, "agreement_between_methods": {"the_level_lies": {"in the gap's lower half": "HSE06, DD-r²SCAN, HISS and r²SCAN"}, "the_lower_barrier_on_the_curves_is": {"the hole's": "HSE06, DD-r²SCAN, HISS and r²SCAN"}, "the_electron's_capture_is": {"inverted": "HSE06, DD-r²SCAN, HISS and r²SCAN"}, "the_hole's_capture_is": {"not inverted": "HSE06, HISS and r²SCAN", "inverted": "DD-r²SCAN"}, "range_of_λ_among_the_hybrids_as_percent_of_its_mean": 27}, "atoms_in_HSE06": {"orbital_that_takes_the_carrier": "By Löwdin's projections at x = 0.5 and one k-point, which can make like atoms differ, it has 54% on O8 (mostly p), 14% on O7 (mostly p), 6% on O11 (mostly p) and 5% on O10 (mostly p), and 3% on the half of the atoms that is furthest from the defect.", "bonds_and_near_distances_that_change_most_Å_from_+1_to_0": ["Hf2–O8 2.158 → 1.989", "Hf2–O12 2.060 → 2.161", "Hf2–O9 2.146 → 2.228", "Si3–O8 1.665 → 1.587", "Hf1–O7 2.046 → 1.989", "O9–Hf3 2.293 → 2.255"], "columns": "atom | place at x = 0, in Å from the defect's middle | move to x = 1, in Å | moments at x = 0 and 1, in μB | Bader charges likewise", "nearest_atoms": ["Si1 | 0.00 0.00 0.00 | 0.02 -0.01 0.02 | 0.00 0.00 | 3.28 3.28", "O1 | 0.03 0.97 -1.43 | 0.00 -0.01 0.00 | 0.00 0.00 | -1.63 -1.63", "O2 | -1.75 -0.19 0.10 | 0.01 0.00 0.01 | 0.00 0.00 | -1.63 -1.64", "O3 | 1.77 -0.20 0.15 | 0.01 0.00 -0.05 | 0.02 0.00 | -1.62 -1.64", "O4 | 0.02 1.55 0.92 | 0.01 0.01 -0.01 | 0.00 0.00 | -1.62 -1.62", "O5 | 0.03 -1.34 -1.29 | 0.00 -0.01 -0.01 | 0.00 0.00 | -1.61 -1.61", "O6 | 0.04 -2.27 0.97 | -0.02 -0.02 -0.03 | 0.01 0.00 | -1.53 -1.53", "Si2 | 0.02 -0.27 -2.52 | 0.00 0.00 0.00 | 0.00 0.00 | 3.31 3.31", "O7 | -1.25 -0.28 2.64 | -0.03 0.01 0.06 | 0.08 0.00 | -1.50 -1.53", "O8 | 1.31 -0.18 2.76 | 0.02 -0.09 -0.06 | 0.70 0.00 | -1.00 -1.53", "Si3 | -0.08 -0.28 3.67 | 0.10 0.00 -0.07 | 0.02 0.00 | 3.31 3.31", "Hf1 | -3.23 -0.27 2.13 | 0.04 0.00 0.02 | 0.00 0.00 | 2.86 2.85", "Hf2 | 3.36 -0.27 2.12 | -0.13 0.01 0.03 | 0.00 0.00 | 2.85 2.85", "O9 | 4.32 -0.27 0.19 | -0.01 0.00 0.00 | 0.00 0.00 | -1.54 -1.55", "O10 | 0.01 0.93 4.73 | 0.01 -0.01 -0.01 | 0.04 0.00 | -1.51 -1.52", "O11 | 3.29 0.93 3.99 | 0.10 0.03 0.04 | 0.07 0.00 | -1.49 -1.54", "O12 | 5.39 -0.26 2.49 | -0.02 0.00 -0.01 | 0.00 0.00 | -1.52 -1.54", "Hf3 | 6.58 -0.27 0.57 | -0.05 0.00 0.02 | 0.00 0.00 | 2.86 2.86"]}, "curves_in_HSE06": {"columns": "x | Q in u½Å | the cell's energy in eV above its own minimum, of Si_Hf(+1) | of Si_Hf(0). Brackets mark a point that the curve leaves out, as one charge's electrons are changing their state there or before it, and a dash one that wasn't obtained.", "points": ["-1.90 | -4.77 | 2.599 | 7.016", "-1.40 | -3.51 | 1.400 | 4.947", "-0.92 | -2.31 | 0.605 | 3.285", "-0.47 | -1.18 | 0.154 | 1.985", "0.00 | 0.00 | 0.000 | 0.953", "0.25 | 0.63 | 0.040 | 0.547", "0.50 | 1.25 | 0.152 | 0.248", "0.75 | 1.88 | 0.319 | 0.063", "1.00 | 2.50 | 0.521 | 0.000", "1.37 | 3.44 | (0.845) | 0.150", "1.74 | 4.36 | – | 0.613", "2.11 | 5.28 | – | 1.414", "2.48 | 6.21 | – | 2.616"]}, "host_crystal": {"primitive_cell_Å": ["3.2906 3.2906 2.9854", "-3.2906 -3.2906 2.9854", "3.2906 -3.2906 -2.9854"], "supercell_matrix": [[3, 1, 1], [-1, 0, 2], [-2, -3, -2]], "nearest_image_Å": 13.7, "means_over_directions_in_r²SCAN": {"optical_permittivity": 3.72, "static_permittivity": 11.6, "mean_longitudinal_optical_phonon_meV": 95}, "masses_of_one_band_and_valley_in_HSE06": {"electron": {"density_of_states": 6.1, "harmonic_mean": 2.6}, "hole": {"density_of_states": 3.6, "harmonic_mean": 2.3}}}, "notes_on_the_results": {"notes_with_values_in_HSE06_unless_they_name_another_method": ["The search for starts, in HSE06 or r²SCAN, met a state well under its own lowest Si_Hf(+1), at this charge or another, in which the host had rearranged further or another defect had formed. That state wasn't taken as a start.", "In DD-r²SCAN the carrier moves to other atoms on the way to the valence band, and the curves follow it. Its first orbital might give a lower barrier.", "In r²SCAN an atom ended over 0.25 Å from its start, so the values are for another structure than HSE06's."]}, "run_times": ["HSE06 relaxation and search for lower electronic states in our DFT code, 3 runs (180 atoms): 29 to 54 s each on one H100.", "HSE06 in our DFT code: both charges' relaxations, the points of both curves, and the searches for lower electronic states (180 atoms): 249 s on one H100.", "HSE06 relaxation of the perfect supercell, and band edges in the primitive cell, in our DFT code (180 atoms): 23 s on one H200.", "HSE06 electron–phonon couplings with the band edges in our DFT code (180 atoms): 274 s on one H100.", "DD-r²SCAN in our DFT code: both charges' relaxations, the points of both curves, and the searches for lower electronic states (180 atoms): 372 s on one H100.", "DD-r²SCAN relaxation of the perfect supercell, and band edges in the primitive cell, in our DFT code (180 atoms): 21 s on one H200.", "HISS in our DFT code: both charges' relaxations, the points of both curves, and the searches for lower electronic states (180 atoms): 325 s on one H100.", "HISS relaxation of the perfect supercell, and band edges in the primitive cell, in our DFT code (180 atoms): 57 s on one H200.", "r²SCAN in our DFT code: both charges' relaxations, the points of both curves, and the searches for lower electronic states (180 atoms): 1,388 s on 32 vCPUs (AMD EPYC 9755).", "r²SCAN relaxation of the perfect supercell, and band edges in the primitive cell, in our DFT code (180 atoms): 29 s on 32 vCPUs (AMD EPYC)."]}